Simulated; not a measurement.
{"series": "The residual resistivity of silicides with Si on sites of the other element, about 6 for each 100 of all the crystal's sites", "what_changes": "the host", "about": "These values are gathered from the members' own records, and the series may have further members that aren't given here. A pair of members is compared in the methods that have both. The methods disagree on it if two put it in opposite orders, each by more than any stated margin, and it's otherwise too close to tell if one is within that margin. Signs are counted likewise. A percentage is null where the mean size is within the margin. Agreement between methods doesn't show that they're right.", "quantities": [{"quantity": "the residual resistivity, in µΩ·cm", "methods_and_checks": ["The Kubo–Greenwood formula on plane-wave DFT in VASP, with our own extrapolation from an added scattering rate η to none, in three random supercells of about 200 sites, with their atoms at rest after relaxations by a learned potential and then PBEsol. The cells' scatter leaves a value unsure by several per cent or more, in all the methods alike, so close members' order is unsure. We didn't calculate whether a crystal would hold so much disorder. We compared about 680 of our results with about 3 defects for each 100 sites, in PBEsol, with the dilute limit by another method and program, which they needn't match exactly. In hosts with ample carriers, about 530 defects with no spin gave a median of 0.99 times that limit, with four fifths between 0.78 and 1.22 times, and all between 0.3 and 2.5. Another 70 weak scatterers, whose limit is under 5 µΩ·cm, gave 0.8 to 2.3 times, and 34 that were run with spin 0.2 to 1.9. In semimetals and other hosts with few carriers, 46 gave 0.1 to 3.3 times. That leaves out the cases that we call unresolved and ten whose guests lay in another place, and no larger amount was compared. The functionals share these errors, so their spread is no bound on them. This method narrowly passed its lab check on crystals. r²SCAN (or PBEsol, for three with moments) was off by a factor of 1.32 on average, where our limit for passing is 1.35, against the measured residual resistivities of 21 crystals with 2 to 26% of vacancies or solutes. It gave 0.6 to 1.3 times the measured value, but 3.5 times for one nitride whose perfect crystal is unstable. It put in the right order all ten pairs that differ only in amount, and whose measured values differ by over 20%. None had interstitials or exchanged atoms, and none was of NiAl, TiN, Ru, Mo, Rh or Ir."], "members": [{"member": "CaSi (CrB type), with 6.2 for each 100 of all its sites, which is 12% of its Ca sites", "note": "Above about 300 µΩ·cm, localisation and the functionals' too small gaps matter, so the true value may be far higher. The perfect crystal has few or slow carriers, which so few k-points sample poorly, so with few or weak defects the value may be off severalfold. In the relaxation up to 14 of a cell's atoms on sites moved by over 0.6 Å, so many of its defects may have changed their form, and the name says only how they began.", "r²SCAN": 330.0, "PBEsol": 263.0, "LDA": 266.0}, {"member": "CaSi2 (space group R-3m), with 6.1 for each 100 of all its sites, which is 18% of its Ca sites", "note": "Above about 300 µΩ·cm, localisation and the functionals' too small gaps matter, so the true value may be far higher. In the relaxation up to 18 of a cell's atoms on sites moved by over 0.6 Å, so many of its defects may have changed their form, and the name says only how they began. A relaxation stopped early, with forces of up to 0.10 eV/Å and pressures of up to 0.1 GPa.", "r²SCAN": 311.0, "PBEsol": 240.0, "LDA": 246.0}, {"member": "Co2Si (space group Pnma), with 6.2 for each 100 of all its sites, which is 9% of its Co sites", "PBEsol": 185.0, "r²SCAN": 173.0, "LDA": 171.0}, {"member": "CoSi (B20), with 6.2 for each 100 of all its sites, which is 12% of its Co sites", "note": "This method couldn't resolve the resistivity, so none is given. The perfect crystal should give zero, but on average over the functionals it gives over half as much as these cells, as the fit can take low transitions between a crystal's own bands for scattering. A relaxation stopped early, with forces of up to 0.08 eV/Å and pressures of up to 0.6 GPa."}, {"member": "CoSi2 (fluorite), with 5.8 for each 100 of all its sites, which is 17% of its Co sites", "r²SCAN": 68.4, "PBEsol": 65.6, "LDA": 64.7}, {"member": "Cr3Si (A15), with 6.2 for each 100 of all its sites, which is 8% of its Cr sites", "note": "Its moments began parallel, and its electrons' spins never flip. Unaligned moments or spin–orbit coupling could raise the value. r²SCAN tends to overestimate metals' moments. ", "PBEsol": 74.3, "r²SCAN": 76.7, "LDA": 74.6}, {"member": "FeSi2 (α phase, with no vacancies), with 6.2 for each 100 of all its sites, which is 19% of its Fe sites", "note": "Its moments began parallel, and its electrons' spins never flip. Unaligned moments or spin–orbit coupling could raise the value. r²SCAN tends to overestimate metals' moments. Above about 300 µΩ·cm, localisation and the functionals' too small gaps matter, so the true value may be far higher. The perfect crystal should give zero, but gives 33 µΩ·cm in PBEsol and 38 µΩ·cm in LDA, as the fit can take low transitions between a crystal's own bands for scattering. This value may be too high by about as much. The perfect crystal has few or slow carriers, which so few k-points sample poorly, so with few or weak defects the value may be off severalfold. A cell changed its shape by 3%, which a film's surroundings might not allow.", "PBEsol": 276.0, "r²SCAN": 339.0, "LDA": 270.0}, {"member": "Hf2Si (CuAl2 type), with 6.2 for each 100 of all its sites, which is 9% of its Hf sites", "r²SCAN": 102.0, "PBEsol": 104.0, "LDA": 107.0}, {"member": "HfSi (FeB type), with 6.2 for each 100 of all its sites, which is 12% of its Hf sites", "note": "The perfect crystal should give zero, but gives 17 µΩ·cm in r²SCAN, 18 µΩ·cm in PBEsol and 18 µΩ·cm in LDA, as the fit can take low transitions between a crystal's own bands for scattering. This value may be too high by about as much. Spin–orbit coupling, which these values lack, raised the resistivity of a lone defect of their sort by 59% in our other runs. In the relaxation up to 13 of a cell's atoms on sites moved by over 0.6 Å, so many of its defects may have changed their form, and the name says only how they began. A relaxation stopped early, with forces of up to 0.10 eV/Å and pressures of up to 0.1 GPa.", "r²SCAN": 155.0, "PBEsol": 154.0, "LDA": 155.0}, {"member": "HfSi2 (C49), with 5.9 for each 100 of all its sites, which is 18% of its Hf sites", "note": "In the relaxation up to 10 of a cell's atoms on sites moved by over 0.6 Å, so many of its defects may have changed their form, and the name says only how they began.", "r²SCAN": 143.0, "PBEsol": 138.0, "LDA": 139.0}, {"member": "IrSi (MnP type), with 6.0 for each 100 of all its sites, which is 12% of its Ir sites", "note": "In our other runs, in r²SCAN and PBEsol, this crystal distorted throughout a point defect's cell, so part of the value may come from the host's own distortion. A cell changed its shape by 8%, which a film's surroundings might not allow. So it may no longer have the named structure.", "r²SCAN": 265.0, "PBEsol": 258.0, "LDA": 255.0}, {"member": "LaSi2 (ThSi2 type), with 6.2 for each 100 of all its sites, which is 19% of its La sites", "note": "In the relaxation up to 19 of a cell's atoms on sites moved by over 0.6 Å, so many of its defects may have changed their form, and the name says only how they began. A relaxation stopped early, with forces of up to 0.16 eV/Å and pressures of up to 0.3 GPa.", "PBEsol": 63.3, "LDA": 63.4}, {"member": "LuSi (CrB type), with 6.2 for each 100 of all its sites, which is 12% of its Lu sites", "note": "In the relaxation up to 12 of a cell's atoms on sites moved by over 0.6 Å, so many of its defects may have changed their form, and the name says only how they began.", "r²SCAN": 125.0, "PBEsol": 117.0, "LDA": 119.0}, {"member": "Mo3Si (A15), with 6.2 for each 100 of all its sites, which is 8% of its Mo sites", "r²SCAN": 75.2, "PBEsol": 75.3, "LDA": 75.6}, {"member": "Mo5Si3 (W5Si3 type), with 6.2 for each 100 of all its sites, which is 10% of its Mo sites", "note": "The perfect crystal should give zero, but gives 19 µΩ·cm in r²SCAN, 21 µΩ·cm in PBEsol and 21 µΩ·cm in LDA, as the fit can take low transitions between a crystal's own bands for scattering. This value may be too high by about as much.", "r²SCAN": 138.0, "PBEsol": 134.0, "LDA": 134.0}, {"member": "MoSi2 (C11b), with 5.8 for each 100 of all its sites, which is 17% of its Mo sites", "note": "Above about 300 µΩ·cm, localisation and the functionals' too small gaps matter, so the true value may be far higher. The perfect crystal has few or slow carriers, which so few k-points sample poorly, so with few or weak defects the value may be off severalfold.", "r²SCAN": 341.0, "PBEsol": 320.0, "LDA": 316.0}, {"member": "NbSi2 (C40), with 5.8 for each 100 of all its sites, which is 17% of its Nb sites", "note": "In the relaxation up to 15 of a cell's atoms on sites moved by over 0.6 Å, so many of its defects may have changed their form, and the name says only how they began.", "r²SCAN": 196.0, "PBEsol": 188.0, "LDA": 188.0}, {"member": "Ni2Si (δ phase), with 6.2 for each 100 of all its sites, which is 9% of its Ni sites", "r²SCAN": 72.6, "PBEsol": 72.4, "LDA": 71.2}, {"member": "Ni3Si (L12), with 5.8 for each 100 of all its sites, which is 8% of its Ni sites", "note": "The perfect crystal should give zero, but gives 35 µΩ·cm in r²SCAN, 46 µΩ·cm in PBEsol and 48 µΩ·cm in LDA, as the fit can take low transitions between a crystal's own bands for scattering. So the method may not resolve this value, which could be much too high. The perfect crystal has few or slow carriers, which so few k-points sample poorly, so with few or weak defects the value may be off severalfold.", "r²SCAN": 89.4, "PBEsol": 90.7, "LDA": 89.0}, {"member": "NiSi (MnP type), with 6.2 for each 100 of all its sites, which is 12% of its Ni sites", "note": "A cell changed its shape by 6%, which a film's surroundings might not allow.", "r²SCAN": 83.7, "PBEsol": 78.8, "LDA": 77.6}, {"member": "NiSi2 (fluorite), with 5.8 for each 100 of all its sites, which is 17% of its Ni sites", "note": "A cell changed its shape by 4%, which a film's surroundings might not allow.", "r²SCAN": 86.5, "PBEsol": 73.1, "LDA": 70.8}, {"member": "OsSi (CsCl type), with 6.1 for each 100 of all its sites, which is 12% of its Os sites", "note": "Spin–orbit coupling, which these values lack, raised the resistivity of a lone defect of their sort by 135% in our other runs. In the relaxation up to 19 of a cell's atoms on sites moved by over 0.6 Å, so many of its defects may have changed their form, and the name says only how they began.", "r²SCAN": 71.1, "PBEsol": 63.3, "LDA": 61.5}, {"member": "Pd2Si (Fe2P type), with 5.8 for each 100 of all its sites, which is 9% of its Pd sites", "note": "In our other runs, in r²SCAN, this crystal distorted easily beside a defect, so part of the value may come from the host's own distortion. In the relaxation up to 11 of a cell's atoms on sites moved by over 0.6 Å, so many of its defects may have changed their form, and the name says only how they began. A cell changed its shape by 9%, which a film's surroundings might not allow. So it may no longer have the named structure.", "r²SCAN": 133.0, "PBEsol": 134.0, "LDA": 133.0}, {"member": "PdSi (MnP type), with 6.2 for each 100 of all its sites, which is 12% of its Pd sites", "note": "A cell changed its shape by 4%, which a film's surroundings might not allow.", "r²SCAN": 109.0, "PBEsol": 106.0, "LDA": 106.0}, {"member": "Pt2Si (space group I4/mmm), with 6.1 for each 100 of all its sites, which is 9% of its Pt sites", "note": "In r²SCAN, PBEsol and LDA the cells differ so much that the value is over 15% unsure. Spin–orbit coupling, which these values lack, raised the resistivity of a lone defect of their sort by 16% in our other runs. Even the perfect crystal changed its shape by 4% as it relaxed, from the one that another functional gave, and so may no longer have the named structure. Pt2Si's cells with vacancies ended cubic, as did two of the three with Si on sites of Pt, and its other cells with defects didn't. We didn't test which shape is lower for each. With Si on sites of Pt, the two cubic cells' resistivity was 70% higher than the third's in PBEsol, though each has its own arrangement. In the relaxation up to 7 of a cell's atoms on sites moved by over 0.6 Å, so many of its defects may have changed their form, and the name says only how they began. A cell changed its shape by 4%, which a film's surroundings might not allow.", "r²SCAN": 70.3, "PBEsol": 70.3, "LDA": 70.3}, {"member": "PtSi (MnP type), with 6.0 for each 100 of all its sites, which is 12% of its Pt sites", "note": "Even with no defects, the shaken crystal's atoms ended 0.10 Å (rms) from the sites that another functional gave, so the host is unstable, or its structure depends on the functional. Its own distortion is in these values and in the perfect crystal's. In our other runs, in r²SCAN, this crystal distorted throughout a point defect's cell, so part of the value may come from the host's own distortion. In the relaxation up to 6 of a cell's atoms on sites moved by over 0.6 Å, so many of its defects may have changed their form, and the name says only how they began.", "r²SCAN": 162.0, "PBEsol": 156.0, "LDA": 156.0}, {"member": "Rh2Si (space group Pnma), with 6.2 for each 100 of all its sites, which is 9% of its Rh sites", "note": "The perfect crystal should give zero, but gives 20 µΩ·cm in r²SCAN, 21 µΩ·cm in PBEsol and 21 µΩ·cm in LDA, as the fit can take low transitions between a crystal's own bands for scattering, and a distorted host may truly scatter. This value may be too high by about as much. Even with no defects, the shaken crystal's atoms ended 0.04 Å (rms) from the sites that another functional gave, so the host is unstable, or its structure depends on the functional. Its own distortion is in these values and in the perfect crystal's.", "r²SCAN": 166.0, "PBEsol": 164.0, "LDA": 162.0}, {"member": "RhSi (B20), with 6.2 for each 100 of all its sites, which is 12% of its Rh sites", "note": "The perfect crystal should give zero, but gives 50 µΩ·cm in r²SCAN, 56 µΩ·cm in PBEsol and 54 µΩ·cm in LDA, as the fit can take low transitions between a crystal's own bands for scattering. But these cells' spectrum in PBEsol is flat on average up to 0.3 eV, and each method's value is within 10% of what its lowest 0.05 eV gives with no fit, so the fit probably doesn't err so here. The perfect crystal has few or slow carriers, which so few k-points sample poorly, so with few or weak defects the value may be off severalfold. In the relaxation up to 17% of a cell's atoms on sites moved by over 0.6 Å, so the lattice has partly rebuilt itself, and the name says only how it began. A cell changed its shape by 4%, which a film's surroundings might not allow. A relaxation stopped early, with forces of up to 0.13 eV/Å and pressures of up to 0.2 GPa.", "r²SCAN": 287.0, "PBEsol": 280.0, "LDA": 280.0}, {"member": "RhSi (MnP type), with 6.0 for each 100 of all its sites, which is 12% of its Rh sites", "note": "The perfect crystal should give zero, but gives 27 µΩ·cm in r²SCAN, 32 µΩ·cm in PBEsol and 32 µΩ·cm in LDA, as the fit can take low transitions between a crystal's own bands for scattering. This value may be too high by about as much. The perfect crystal has few or slow carriers, which so few k-points sample poorly, so with few or weak defects the value may be off severalfold. A cell changed its shape by 9%, which a film's surroundings might not allow. So it may no longer have the named structure.", "r²SCAN": 227.0, "PBEsol": 227.0, "LDA": 226.0}, {"member": "Ru2Si (space group Pnma), with 6.2 for each 100 of all its sites, which is 9% of its Ru sites", "r²SCAN": 189.0, "PBEsol": 178.0, "LDA": 176.0}, {"member": "RuSi (CsCl type), with 6.1 for each 100 of all its sites, which is 12% of its Ru sites", "note": "In the relaxation up to 19 of a cell's atoms on sites moved by over 0.6 Å, so many of its defects may have changed their form, and the name says only how they began. A relaxation stopped early, with forces of up to 0.10 eV/Å and pressures of up to 0.2 GPa.", "r²SCAN": 99.3, "PBEsol": 89.6, "LDA": 85.8}, {"member": "ScSi (CrB type), with 6.2 for each 100 of all its sites, which is 12% of its Sc sites", "note": "In the relaxation up to 12 of a cell's atoms on sites moved by over 0.6 Å, so many of its defects may have changed their form, and the name says only how they began.", "r²SCAN": 102.0, "PBEsol": 99.2, "LDA": 101.0}, {"member": "Ta2Si (CuAl2 type), with 6.2 for each 100 of all its sites, which is 9% of its Ta sites", "note": "The perfect crystal should give zero, but gives 12 µΩ·cm in r²SCAN, 15 µΩ·cm in PBEsol and 15 µΩ·cm in LDA, as the fit can take low transitions between a crystal's own bands for scattering. This value may be too high by about as much. Spin–orbit coupling, which these values lack, raised the resistivity of a lone defect of their sort by 58% in our other runs.", "r²SCAN": 119.0, "PBEsol": 117.0, "LDA": 116.0}, {"member": "TaSi2 (C40), with 5.8 for each 100 of all its sites, which is 17% of its Ta sites", "note": "In the relaxation up to 8 of a cell's atoms on sites moved by over 0.6 Å, so many of its defects may have changed their form, and the name says only how they began.", "r²SCAN": 170.0, "PBEsol": 162.0, "LDA": 163.0}, {"member": "Ti5Si3 (Mn5Si3 type), with 6.2 for each 100 of all its sites, which is 10% of its Ti sites", "note": "The perfect crystal should give zero, but gives 25 µΩ·cm in r²SCAN, 30 µΩ·cm in PBEsol and 31 µΩ·cm in LDA, as the fit can take low transitions between a crystal's own bands for scattering. This value may be too high by about as much. The perfect crystal has few or slow carriers, which so few k-points sample poorly, so with few or weak defects the value may be off severalfold.", "r²SCAN": 183.0, "PBEsol": 178.0, "LDA": 178.0}, {"member": "TiSi (FeB type), with 6.2 for each 100 of all its sites, which is 12% of its Ti sites", "note": "The perfect crystal should give zero, but gives 36 µΩ·cm in r²SCAN, 36 µΩ·cm in PBEsol and 36 µΩ·cm in LDA, as the fit can take low transitions between a crystal's own bands for scattering. This value may be too high by about as much. The perfect crystal has few or slow carriers, which so few k-points sample poorly, so with few or weak defects the value may be off severalfold. In the relaxation up to 17 of a cell's atoms on sites moved by over 0.6 Å, so many of its defects may have changed their form, and the name says only how they began.", "r²SCAN": 161.0, "PBEsol": 160.0, "LDA": 160.0}, {"member": "TiSi2 (C49), with 6.1 for each 100 of all its sites, which is 18% of its Ti sites", "note": "In the relaxation up to 13 of a cell's atoms on sites moved by over 0.6 Å, so many of its defects may have changed their form, and the name says only how they began.", "r²SCAN": 145.0, "PBEsol": 141.0, "LDA": 143.0}, {"member": "TiSi2 (C54), with 6.2 for each 100 of all its sites, which is 19% of its Ti sites", "note": "In the relaxation up to 11 of a cell's atoms on sites moved by over 0.6 Å, so many of its defects may have changed their form, and the name says only how they began.", "r²SCAN": 102.0, "PBEsol": 102.0, "LDA": 103.0}, {"member": "V3Si (A15), with 6.2 for each 100 of all its sites, which is 8% of its V sites", "note": "The perfect crystal should give zero, but gives 12 µΩ·cm in r²SCAN, 15 µΩ·cm in PBEsol and 15 µΩ·cm in LDA, as the fit can take low transitions between a crystal's own bands for scattering. This value may be too high by about as much. These cells have no spin, though r²SCAN gives their host or guest moments in some of our other runs. So r²SCAN's value may not be for its own lowest state. In our other runs this crystal has imaginary harmonic phonons in PBEsol, though those hadn't converged with their meshes, and the perfect supercell's atoms moved little here. ", "r²SCAN": 124.0, "PBEsol": 116.0, "LDA": 115.0}, {"member": "VSi2 (C40), with 5.8 for each 100 of all its sites, which is 17% of its V sites", "note": "The perfect crystal should give zero, but gives 17 µΩ·cm in r²SCAN, 19 µΩ·cm in PBEsol and 19 µΩ·cm in LDA, as the fit can take low transitions between a crystal's own bands for scattering. This value may be too high by about as much. The perfect crystal has few or slow carriers, which so few k-points sample poorly, so with few or weak defects the value may be off severalfold.", "r²SCAN": 187.0, "PBEsol": 178.0, "LDA": 180.0}, {"member": "W5Si3 (W5Si3 type), with 6.2 for each 100 of all its sites, which is 10% of its W sites", "note": "The perfect crystal should give zero, but gives 14 µΩ·cm in r²SCAN, 14 µΩ·cm in PBEsol and 14 µΩ·cm in LDA, as the fit can take low transitions between a crystal's own bands for scattering. But these cells' spectrum in PBEsol is flat on average up to 0.3 eV, and each method's value is within 10% of what its lowest 0.05 eV gives with no fit, so the fit probably doesn't err so here. Spin–orbit coupling, which these values lack, raised the resistivity of a lone defect of their sort by 32% in our other runs.", "r²SCAN": 136.0, "PBEsol": 133.0, "LDA": 133.0}, {"member": "WSi2 (C11b), with 5.8 for each 100 of all its sites, which is 17% of its W sites", "note": "The perfect crystal has few or slow carriers, which so few k-points sample poorly, so with few or weak defects the value may be off severalfold.", "r²SCAN": 285.0, "PBEsol": 272.0, "LDA": 272.0}, {"member": "YSi (CrB type), with 6.2 for each 100 of all its sites, which is 12% of its Y sites", "note": "In the relaxation up to 16 of a cell's atoms on sites moved by over 0.6 Å, so many of its defects may have changed their form, and the name says only how they began.", "r²SCAN": 148.0, "PBEsol": 141.0, "LDA": 142.0}, {"member": "Zr2Si (CuAl2 type), with 6.2 for each 100 of all its sites, which is 9% of its Zr sites", "r²SCAN": 116.0, "PBEsol": 117.0, "LDA": 118.0}, {"member": "ZrSi (CrB type), with 6.2 for each 100 of all its sites, which is 12% of its Zr sites", "note": "In the relaxation up to 13 of a cell's atoms on sites moved by over 0.6 Å, so many of its defects may have changed their form, and the name says only how they began. A relaxation stopped early, with forces of up to 0.11 eV/Å and pressures of up to 0.1 GPa.", "r²SCAN": 147.0, "PBEsol": 146.0, "LDA": 147.0}, {"member": "ZrSi2 (C49), with 5.9 for each 100 of all its sites, which is 18% of its Zr sites", "note": "In the relaxation up to 16 of a cell's atoms on sites moved by over 0.6 Å, so many of its defects may have changed their form, and the name says only how they began. A relaxation stopped early, with forces of up to 0.24 eV/Å and pressures of up to 0.1 GPa.", "r²SCAN": 142.0, "PBEsol": 137.0, "LDA": 138.0}], "agreement": {"margin": 2.0, "all methods": {"on_each_member's_sign": {"agree": 45, "disagree": 0}, "on_each_pair's_order": {"agree": 936, "disagree": 15, "too_close_to_tell": 39}}, "LDA against PBEsol": {"on_each_member's_sign": {"agree": 45, "disagree": 0}, "on_each_pair's_order": {"agree": 955, "disagree": 3, "too_close_to_tell": 32}, "mean_difference": -0.431, "mean_absolute_difference_as_percent_of_the_mean_size": 1.2, "mean_absolute_difference_in_changes_between_members_as_percent_of_their_mean_size": 3.6}, "r²SCAN against PBEsol": {"on_each_member's_sign": {"agree": 44, "disagree": 0}, "on_each_pair's_order": {"agree": 899, "disagree": 12, "too_close_to_tell": 35}, "mean_difference": 8.56, "mean_absolute_difference_as_percent_of_the_mean_size": 6.3, "mean_absolute_difference_in_changes_between_members_as_percent_of_their_mean_size": 17.8}}}]}